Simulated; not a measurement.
{"formula": "Sc6Sb5Te", "space_group": "C2/m", "property": "electric field gradients and quadrupole couplings", "method": {"name": "r²SCAN+rVV10", "program": "dft", "known_error": "In our tests on 74 crystals, 83 quadrupole couplings of various elements lay typically 10% from the measured ones, and within 25% four times in five, though small ones can be far off."}, "notes": ["The gradients are for atoms at rest. Vzz is the tensor's principal value of largest size. A coupling is the size of eQVzz/h, for the isotope's tabulated quadrupole moment Q (Stone, IAEA, INDC(NDS)-0833, 2021). A site's number counts its element's sites in the structure's order.", "Spin–orbit coupling is left out, which can move the gradients at and beside Sb and Te. In our tests it moved some heavy elements' by next to nothing, and Bi's in Bi₂Se₃ by over half."], "caution": "Some of these results are doubtful; see the notes after them.", "structure": {"cell": {"a": 7.171, "b": 12.435, "c": 7.171, "beta": 109.44}, "sites": [["Sc", "4i", 0.2449, 0, 0.7521], ["Sc", "8j", 0.2457, 0.1696, 0.2463], ["Sb", "2a", 0, 0, 0], ["Sb", "4g", 0, 0.3355, 0], ["Sb", "4h", 0, 0.1671, 0.5], ["Te", "2d", 0, 0.5, 0.5]], "relaxed_in": "r²SCAN+rVV10", "starting_structure": "a calculated one from the Alexandria database"}, "values": {"sites": {"Sc1": {"Vzz_1e21_V_per_m2": 0.88, "asymmetry": 0.07, "isotope": "45Sc", "quadrupole_coupling_size_MHz": 4.68, "highest_NQR_line_MHz": 1.0}, "Sc2": {"Vzz_1e21_V_per_m2": 0.99, "asymmetry": 0.04, "isotope": "45Sc", "quadrupole_coupling_size_MHz": 5.29, "highest_NQR_line_MHz": 1.13}, "Sb1": {"Vzz_1e21_V_per_m2": -2.33, "asymmetry": 0.17, "Vzz_axis": "towards a neighbouring Sc", "isotope": "121Sb", "quadrupole_coupling_size_MHz": 30.6, "highest_NQR_line_MHz": 9.12}, "Sb2": {"Vzz_1e21_V_per_m2": 0.98, "asymmetry": 0.18, "Vzz_axis": "towards a neighbouring Sc", "isotope": "121Sb", "quadrupole_coupling_size_MHz": 12.8, "highest_NQR_line_MHz": 3.83}, "Sb3": {"Vzz_1e21_V_per_m2": -0.19, "asymmetry": 0.67, "Vzz_axis": "at 47° to its shortest bond (to Sc)", "isotope": "121Sb", "quadrupole_coupling_size_MHz": 2.52, "highest_NQR_line_MHz": 0.704}, "Te": {"Vzz_1e21_V_per_m2": -0.38, "asymmetry": 0.39}}}, "ground_state": {"method": "r²SCAN+rVV10", "program": "dft", "energy_above_hull_meV_per_atom": 0, "magnetic_order": "none"}, "notes_on_the_results": {"notes": ["At Sb3, a coarser mesh of k-points changes the gradient by 9%.", "By Löwdin's projections, Sb1's p orbital along the axis of Vzz holds 1.37 electrons, and the two across it 1.37 each on average; Sb2's p orbital along the axis of Vzz holds 1.37 electrons, and the two across it 1.37 each on average; Sb3's p orbital along the axis of Vzz holds 1.37 electrons, and the two across it 1.37 each on average. These counts move charge from anions to cations, so they compare only between sites with like neighbours, and to about 0.03 electron. In our tests an imbalance of under 0.2 electron followed the gradient poorly.", "At Sc1, Sc2 and Te, a coarser mesh of k-points may change the gradient by up to a quarter, or by 0.04 × 10²¹ V/m² where it is small."]}, "run_times": {"this_property": ["r²SCAN+rVV10 single point with electric field gradients, 2 runs (12 atoms): 15 s (288 k-points) and 27 s (600 k-points) on 16 vCPUs (AMD EPYC).", "r²SCAN+rVV10 single point (12 atoms, 288 k-points): 23 s on 16 vCPUs (AMD EPYC).", "Together these used 17 vCPU-minutes."]}}